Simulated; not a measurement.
{"formula": "KAl3(SO4)2(OH)6", "space_group": "R-3m", "property": "relaxed structure and ground state", "method": {"name": "PBE0", "program": "dft", "in_general": "The crystal is relaxed with density functional theory in a plane-wave PAW code, using PBE0, a hybrid functional with a quarter of exact exchange, with spin. DFT starts from a learned potential's guess (PET-MAD or PET-OMat) where that lies near the starting structure, and from the starting structure too where the guess goes far. A few collinear magnetic orders are tried wherever a moment survives, and the relaxation keeps the starting symmetry unless such an order lowers it. All this is at 0 K, for perfectly ordered crystals, without zero-point energy, spin–orbit coupling, a Hubbard U or long-range dispersion forces. Here r²SCAN relaxes each crystal first and searches its magnetic orders. PBE0 then relaxes it again on a coarser k-mesh, and its energy is corrected to the usual mesh by the change that r²SCAN shows between the two. In HSE06, where we tested it, that leaves an error of about 2 meV per atom in an insulator, and up to 20 in a metal. Where both functionals give a crystal no moments and a gap of over 0.15 eV, and r²SCAN shows that the coarser mesh displaces its structure, that is corrected in the same way."}, "values": {"volume_Å3_per_atom": 9.53, "density_g_per_cm3": 2.78, "formation_energy_eV_per_atom": -1.929, "band_gap_eV": 8.47, "least_direct_gap_eV": 8.98, "magnetic_order": "none"}, "structure": {"cell": {"a": 6.999, "c": 17.522}, "sites": [["K", "3a", 0, 0, 0], ["Al", "9d", 0.5, 0, 0.5], ["H", "18h", 0.1383, 0.8617, 0.5541], ["S", "6c", 0, 0, 0.301], ["O", "6c", 0, 0, 0.3836], ["O", "18h", 0.1146, 0.8854, 0.7282], ["O", "18h", 0.1262, 0.8738, 0.1403]], "relaxed_in": "PBE0", "starting_structure": "a measured one from the Crystallography Open Database", "before_relaxation": {"space_group": "R-3m", "cell": {"a": 7.02, "c": 17.223}, "sites": [["K", "3a", 0, 0, 0], ["Al", "9d", 0.5, 0, 0.5], ["H", "18h", 0.1593, 0.8407, 0.5467], ["S", "6c", 0, 0, 0.3029], ["O", "6c", 0, 0, 0.3871], ["O", "18h", 0.1155, 0.8845, 0.7266], ["O", "18h", 0.1259, 0.8741, 0.1426]]}}, "measured": ["Measured at an unlisted temperature: a = 7.020 Å and c = 17.223 Å (Neues Jahrbuch für Mineralogie, Monatshefte, page 406, 1976; COD 9009284). The relaxed volume is 1.1% larger. In the measured cell, the relaxed fractional coordinates put every atom but H within 0.06 Å of its measured place, and every H within 0.29 Å. A measured place of H is often rough, above all where it was found with X-rays, which hardly see H and put it too near the atom that it is bonded to."], "notes_on_the_results": {"notes": ["Relaxed KAl₃(SO₄)₂(OH)₆: space group R-3m, 26 atoms in the primitive cell, 9.53 Å³ per atom, 2.78 g/cm³", "Neighbours: K has 12 O (6 at 2.86 and 6 at 2.89 Å) [distorted KO₁₂ icosahedron]. Al has 6 O (4 at 1.88 and 2 at 1.95 Å) [AlO₆ octahedron]. H has 1 O at 0.97 Å, and faces 1 O at 2.00 Å (O–H···O 177°). S has 4 O (1 at 1.45 and 3 at 1.48 Å). O1 has 1 S at 1.45 Å. O2 has 1 S at 1.48 Å, 1 Al at 1.95 Å (S–O–Al 129°) and 1 K at 2.86 Å. O3 has 1 H at 0.97 Å, 2 Al at 1.88 Å (Al–O–Al 137°) and 1 K at 2.89 Å. The shortest Al–Al distance is 3.50 Å and K–Al 3.55 Å.", "DFT ends in this structure both from the starting structure and from a learned potential's guess.", "Formation energy: −1.929 eV per atom, from bcc K (space group Im-3m), fcc Al (space group Fm-3m), H₂ molecules, orthorhombic S₈ (space group Fddd) and O₂ molecules.", "Magnetism: no moments.", "r²SCAN had relaxed the crystal to 9.36 Å³ per atom.", "Band gap (PBE0): 8.47 eV, indirect, from the zone-boundary point k = (0.5, 0, 0.5) to Γ. The least direct gap is 8.98 eV, at Γ. On this structure r²SCAN's gap is 6.46 eV, and its least direct gap is 6.97 eV. Here k is in the reciprocal axes of the conventional cell."]}, "run_times": {"this_calculation": ["r²SCAN single point, 5 runs (26 atoms): from 5 s (16 k-points) to 17 s (50 k-points, spin-polarised) on 4 vCPUs (AMD EPYC), summing to 64 s.", "r²SCAN relaxation (26 atoms, 50 k-points, 6 steps): 12 s on 16 vCPUs (Intel Xeon).", "r²SCAN relaxation (26 atoms, 3×3×3 k-mesh, 10 steps): 23 s on 4 vCPUs (AMD EPYC).", "PBE0 relaxation (26 atoms, 16 k-points, 7 steps): 25 s on 16 vCPUs (AMD EPYC).", "r²SCAN single point with band energies (26 atoms, 50 k-points, bands at 33 k-points): 6 s on 16 vCPUs (Intel Xeon).", "r²SCAN single point with band energies, 3 runs (26 atoms, 50 k-points): from 6 s (bands at 8 k-points) to 7 s (bands at 15 k-points) on 4 vCPUs (AMD EPYC), summing to 20 s.", "PBE0 single point with band energies (26 atoms, 3×3×3 k-mesh, bands at 2 k-points): 14 s on 16 vCPUs (AMD EPYC).", "Together these used 22 vCPU-minutes."]}}